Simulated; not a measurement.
{"formula": "NaLiIrF6", "space_group": "P-31c", "property": "Bader charges", "method": {"name": "r²SCAN, with Bader's analysis of the density", "program": "our DFT code", "known_error": "In our tests on over 100 crystals, our DFT code's and VASP's mean charges of an element differed by 0.01 e in the median, and by about 0.3 e at most, in perchlorates, where our DFT code's match a calculation with all the electrons."}, "notes": ["A Bader charge is not an oxidation state: in a salt it's usually smaller, and in an alloy it also counts how the atoms share the space.", "Our own script averages the atoms' charges, and gives any maximum of the density on a bond between two like atoms of a non-metal or metalloid to those atoms.", "The values leave out spin–orbit coupling.", "The remaining notes are on the crystal's structure and ground state.", "The magnetic orders were compared without spin–orbit coupling, which is strong on Ir, and can change which is lowest.", "r²SCAN can choose the wrong magnetic order, or give one to a crystal that really has none."], "caution": "The crystal's structure or ground state is in some doubt; see the notes after the results.", "values": {"mean_charges_e": {"Na": 0.92, "Li": 0.92, "Ir": 2.16, "F": -0.67}, "mean_basin_volumes_Å3": {"Na": 8.2, "Li": 3.0, "Ir": 12.2, "F": 15.0}}, "structure": {"cell": {"a": 5.189, "c": 9.748}, "sites": [["Na", "2b", 0, 0, 0], ["Li", "2c", "1/3", "2/3", 0.25], ["Ir", "2d", "2/3", "1/3", 0.25], ["F", "12i", 0.013, 0.3589, 0.6409]], "relaxed_in": "r²SCAN", "starting_structure": "a calculated one from the Alexandria database"}, "ground_state": {"method": "r²SCAN", "program": "our DFT code", "energy_above_hull_meV_per_atom": 11, "magnetic_order": "ferromagnetic", "kind_of_order_is_decided_in_this_method": false}, "notes_on_the_results": {"notes": ["The remaining notes are on the crystal's structure and ground state.", "The magnetic order is undecided, since the lowest states are too close to rank with confidence.", "Without a U, the gap in r²SCAN of a compound with moments on an open d shell can be several times too narrow.", "Spin–orbit coupling takes the ground state's largest spin moment from 0.52 to 0.30 μB."]}, "run_times": {"this_property": ["Our DFT code, r²SCAN single point with Bader charges (18 atoms, 196 k-points, spin-polarised): 17 s on 16 vCPUs (Intel Xeon)."]}}